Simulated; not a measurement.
{"formula": "K3TlCr2O8", "space_group": "P-3m1", "property": "Bader charges", "method": {"name": "r²SCAN, with Bader's analysis of the density", "program": "our DFT code", "known_error": "In our tests on over 100 crystals, our DFT code's and VASP's mean charges of an element differed by 0.01 e in the median, and by about 0.3 e at most, in perchlorates, where our DFT code's match a calculation with all the electrons."}, "notes": ["Sites are numbered by element in the order of the structure's list, and are given only where an element's atoms differ by 0.05 e or more.", "A Bader charge is not an oxidation state: in a salt it's usually smaller, and in an alloy it also counts how the atoms share the space.", "Our own script averages the atoms' charges, and gives any maximum of the density on a bond between two like atoms of a non-metal or metalloid to those atoms.", "The values leave out spin–orbit coupling.", "The remaining notes are on the crystal's structure and ground state.", "In a chromate or an alkali metal's vanadate, the gap in r²SCAN can be too wide, as four were by 15 to 23% in our tests."], "values": {"mean_charges_e": {"K": 0.89, "Tl": 0.84, "Cr": 2.16, "O": -0.98}, "charges_of_unlike_sites_e": {"O1": -0.92, "O2": -1.0}, "mean_basin_volumes_Å3": {"K": 20.9, "Tl": 27.9, "Cr": 7.2, "O": 18.1}}, "structure": {"cell": {"a": 5.933, "c": 8.213}, "sites": [["K", "1a", 0, 0, 0], ["K", "2d", "1/3", "2/3", 0.3072], ["Tl", "1b", 0, 0, 0.5], ["Cr", "2d", "1/3", "2/3", 0.8003], ["O", "2d", "1/3", "2/3", 0.9976], ["O", "6i", 0.1824, 0.8176, 0.7316]], "relaxed_in": "r²SCAN", "starting_structure": "a calculated one from the Alexandria database"}, "ground_state": {"method": "r²SCAN", "program": "our DFT code", "energy_above_hull_meV_per_atom": 44, "magnetic_order": "none"}, "run_times": {"this_property": ["Our DFT code, r²SCAN single point with Bader charges (14 atoms, 240 k-points): 27 s on 4 vCPUs (Intel Xeon)."]}}